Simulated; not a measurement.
{"formula": "C14H17NO2", "space_group": "P2_1", "property": "relaxed structure and formation energy", "method": {"name": "r²SCAN+rVV10", "program": "dft", "known_error": "On molecular and organic crystals with hydrogen in our tests, none with a Hubbard U, it put 14 formation energies 0.1 eV per atom below their measured enthalpies, and made volumes 5% too small, on average. Its competing phases and elements may have used any of our builds. Put on one zero, their energies agreed within 0.13 meV per atom in nine of ten, but about one magnetic run in fifty ended in another state."}, "notes": ["The hull is built from a list of measured and predicted phases of these elements, in the same method. Most of those were relaxed by a learned potential and then loosely by DFT, which in a few left the potential's cell as it was.", "The formation energy leaves out zero-point energy, which matters with so much hydrogen.", "The cohesive energy is relative to free atoms, and not to free molecules.", "An organic compound can lie far above the hull and still keep, since its bonds change only over high barriers.", "The groups are judged by their atoms' distances, and leave out bonds to metals.", "A label such as C1 counts that element's sites, in the structure's order.", "The formation energy is relative to graphite, H₂ molecules, O₂ molecules and N₂ molecules.", "Our list of phases has no other structure of this formula, so none was compared.", "In a crystal of molecules, the gap in r²SCAN+rVV10 was typically 35 to 45% narrower than by G₀W₀ in our tests."], "values": {"formation_energy_eV_per_atom": -0.196, "energy_above_hull_meV_per_atom": 131, "cohesive_energy_eV_per_atom": 4.85, "band_gap_eV": 4.43, "gap_is_direct": false, "least_direct_gap_eV": 4.44, "density_g_per_cm3": 1.38, "volume_Å3_per_atom": 8.18, "magnetic_order": "none", "covalent_groups_of_non_metals_per_formula_unit": {"C14H17NO2": 1}, "dimensions_of_bonding": 0, "is_polar": true, "nearest_neighbours_Å": {"H–O": 0.98, "C–H": 1.08, "C–O": 1.24, "C–N": 1.35, "C–C": 1.39}, "neighbours": {"C1, C2 and C11": "2 H at 1.09 to 1.10 Å (107 to 109° apart) and 2 C at 1.51 to 1.55 Å (C–C–C 104 to 111°)", "C3": "3 H at 1.09 Å and 1 C at 1.53 Å", "C4": "1 N at 1.48 Å and 3 C (1 at 1.51, 1 at 1.53 and 1 at 1.55 Å)", "C5": "1 O at 1.24 Å, 1 N at 1.35 Å (O–C–N 127°) and 1 C at 1.51 Å", "C6, C8, C10 and C13": "1 H at 1.08 to 1.09 Å and 2 C at 1.39 to 1.40 Å (C–C–C 119 to 122°)", "C7 and C12": "3 C at 1.40 to 1.51 Å", "C9": "1 H at 1.10 Å, 1 N at 1.46 Å and 2 C at 1.52 Å", "C14": "2 H at 1.09 and 1.10 Å (107° apart), 1 O at 1.41 Å and 1 C at 1.52 Å (O–C–C 114°)", "H1, H2, H3, H4, H5, H6, H7, H8, H9, H10, H11, H12, H13, H14, H15 and H16": "1 C at 1.08 to 1.10 Å", "H17": "1 O at 0.98 Å, facing 1 O at 1.77 Å (O–H···O 148°)", "O1": "1 C at 1.24 Å", "O2": "1 H at 0.98 Å and 1 C at 1.41 Å", "N": "3 C (1 at 1.35, 1 at 1.46 and 1 at 1.48 Å)"}, "lowest_mixture_of_other_formulas": [{"formula": "CH4", "space_group": "I-43m", "share_of_atoms": 0.368, "formation_energy_eV_per_atom": -0.258, "structure_is_from": "the Materials Project"}, {"formula": "C", "share_of_atoms": 0.338}, {"formula": "NH3·H2O", "space_group": "Pbca", "share_of_atoms": 0.206, "formation_energy_eV_per_atom": -0.675}, {"formula": "H2O", "space_group": "R-3", "share_of_atoms": 0.088, "formation_energy_eV_per_atom": -1.067, "structure_is_from": "the Materials Project"}], "energy_above_that_mixture_meV_per_atom": 131}, "structure": {"cell": {"a": 7.61, "b": 7.831, "c": 9.927, "beta": 109.87}, "sites": [["C", "2a", -0.0007, 0, 0.3643], ["C", "2a", 0.0189, 0.5457, 0.7891], ["C", "2a", 0.0275, 0.8683, 0.785], ["C", "2a", 0.1458, 0.7055, 0.8222], ["C", "2a", 0.1748, 0.5731, 0.6169], ["C", "2a", 0.2014, 0.7056, 0.0854], ["C", "2a", 0.2774, 0.7126, 0.9757], ["C", "2a", 0.3137, 0.7161, 0.2282], ["C", "2a", 0.4196, 0.7903, 0.7521], ["C", "2a", 0.4181, 0.2432, 0.8454], ["C", "2a", 0.4411, 0.2331, 0.1045], ["C", "2a", 0.4709, 0.7295, 0.0103], ["C", "2a", 0.4943, 0.237, 0.7368], ["C", "2a", 0.5027, 0.7964, 0.6327], ["H", "2a", 0.009, 0.8633, 0.3877], ["H", "2a", 0.0519, 0.3827, 0.1425], ["H", "2a", 0.0699, 0.3641, 0.3248], ["H", "2a", 0.0514, 0.6901, 0.0577], ["H", "2a", 0.0879, 0.4434, 0.8627], ["H", "2a", 0.1159, 0.0709, 0.1993], ["H", "2a", 0.122, 0.0609, 0.4415], ["H", "2a", 0.1156, 0.9815, 0.7969], ["H", "2a", 0.2528, 0.7061, 0.3121], ["H", "2a", 0.2682, 0.2577, 0.8184], ["H", "2a", 0.3219, 0.3208, 0.0735], ["H", "2a", 0.3778, 0.9217, 0.7643], ["H", "2a", 0.3957, 0.8406, 0.5337], ["H", "2a", 0.3887, 0.1059, 0.1178], ["H", "2a", 0.3867, 0.3923, 0.3367], ["H", "2a", 0.4054, 0.2459, 0.6255], ["H", "2a", 0.4762, 0.5668, 0.5682], ["O", "2a", 0.2325, 0.5358, 0.5182], ["O", "2a", 0.4159, 0.1414, 0.3893], ["N", "2a", 0.2519, 0.6853, 0.7234]], "relaxed_in": "r²SCAN+rVV10", "before_relaxation": {"source": "a measured one from the Crystallography Open Database", "space_group": "P2_1", "cell": {"a": 7.715, "b": 8.028, "c": 10.029, "beta": 109.88}, "sites": [["C", "2a", 0.0002, 0, 0.3629], ["C", "2a", 0.0216, 0.5428, 0.7903], ["C", "2a", 0.0314, 0.859, 0.7862], ["C", "2a", 0.1466, 0.6988, 0.8224], ["C", "2a", 0.172, 0.5705, 0.6175], ["C", "2a", 0.2053, 0.6984, 0.0843], ["C", "2a", 0.2785, 0.7046, 0.9744], ["C", "2a", 0.3179, 0.7075, 0.2249], ["C", "2a", 0.4173, 0.7801, 0.7516], ["C", "2a", 0.4199, 0.2303, 0.8495], ["C", "2a", 0.445, 0.2218, 0.1072], ["C", "2a", 0.4691, 0.7192, 0.0078], ["C", "2a", 0.4936, 0.2256, 0.7416], ["C", "2a", 0.4985, 0.7849, 0.6329], ["H", "2a", 0.0077, 0.878, 0.378], ["H", "2a", 0.0396, 0.3707, 0.1497], ["H", "2a", 0.0533, 0.3534, 0.3119], ["H", "2a", 0.0759, 0.6877, 0.0619], ["H", "2a", 0.0805, 0.4501, 0.8549], ["H", "2a", 0.0993, 0.0677, 0.2], ["H", "2a", 0.1124, 0.0524, 0.4297], ["H", "2a", 0.1133, 0.9551, 0.7972], ["H", "2a", 0.266, 0.7014, 0.2982], ["H", "2a", 0.2903, 0.2412, 0.8261], ["H", "2a", 0.3371, 0.2973, 0.0787], ["H", "2a", 0.3826, 0.897, 0.766], ["H", "2a", 0.3998, 0.816, 0.5436], ["H", "2a", 0.4011, 0.1086, 0.1186], ["H", "2a", 0.4064, 0.3733, 0.3456], ["H", "2a", 0.4156, 0.2347, 0.6454], ["H", "2a", 0.491, 0.5731, 0.574], ["O", "2a", 0.2269, 0.5334, 0.5193], ["O", "2a", 0.4212, 0.1332, 0.3889], ["N", "2a", 0.2504, 0.6783, 0.7235]]}}, "measured": ["Measured at 150 K: a = 7.715 Å, b = 8.028 Å, c = 10.029 Å and β = 109.88° (Allin et al., Journal of the Chemical Society, Perkin Transactions 1, 2001; COD 7204184). The relaxed volume is 4.8% smaller. In the measured cell, the relaxed fractional coordinates put every atom but H within 0.07 Å of its measured place, and every H within 0.21 Å. A measured place of H is often rough, above all where it was found with X-rays, which hardly see H and put it too near the atom that it is bonded to."], "notes_on_the_results": {"notes": ["DFT reaches this structure both by itself and after a learned potential has taken the relaxation's first steps. No distortion of lower symmetry was looked for, except any that an order of spins or orbitals brings, so the crystal may be unstable against one.", "The strongest bonds, judged by their lengths, form separate C₁₄H₁₇O₂N groups, and the shortest contact between those is H–H at 2.14 Å. Between atoms other than H it is C–O at 3.26 Å.", "No moments survive from a start with parallel spins.", "The band gap is indirect, from the zone-boundary point k = (0, 0, 0.5) to the zone-boundary point k = (0.5, 0, −0.5). The least direct gap lies at the zone-boundary point k = (0.5, 0, −0.5). Here k is in the reciprocal axes of the conventional cell."]}, "run_times": {"relaxation_and_ground_state": ["The learned potential PET-MAD, first guess at the structure, which DFT may not use (68 atoms): 91 s on 4 vCPUs (AMD EPYC).", "r²SCAN+rVV10 single point, 2 runs (68 atoms, spin-polarised): 18 s (16 k-points) and 20 s (3×3×3 k-mesh) on 16 vCPUs.", "r²SCAN+rVV10 relaxation, 3 runs (68 atoms): from 23 s (12 k-points, 12 steps) to 37 s (72 k-points, 2 steps) on 16 vCPUs, summing to 88 s.", "r²SCAN+rVV10 single point with band energies, 2 runs (68 atoms, 3×3×3 k-mesh): 25 s (bands at 30 k-points) and 37 s (bands at 56 k-points) on 16 vCPUs (Intel Xeon).", "Together these used 56 vCPU-minutes."]}}